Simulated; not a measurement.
{"material": "Hf0.5Zr0.5O2 with S on 3.12% of the anion sites, stress-free", "series": ["Hf0.5Zr0.5O2 with n S on anion sites, in a cell of 32 formula units, stress-free: the number n changes", "Fluorite oxides with 2 S on anion sites, in a cell of 32 formula units, stress-free: the host changes"], "method": "Plane-wave PAW DFT in our DFT code, with static nuclei, in a neutral periodic cell of 32 formula units, Hf16Zr16O62S2. Structures were searched with the learned potential PET-MAD, which also proposed the steps, and relaxed on r²SCAN+rVV10's forces at the k-point (¼, ¼, ¼). Values in r²SCAN, PBEsol and LDA are each relaxed again in that functional, on its own lattice, and HSE06's are single points on the r²SCAN+rVV10 structures. Energies, gaps and charges are taken on four k-points that include Γ, after a search for lower electronic states, which also tries spin in the main method, and in the others if the gap is narrow. A gap is between the last filled and the first empty level there, a defect's included. The smooth cutoff is centred at 570 eV, or 510 eV in HSE06. The cell's edges are free and its angles held. The polar phase's long axis is a, its polar and spacer layers alternate along b, and its polar axis is c. Space groups are those of the pure oxides. The starting state was tested for a plateau by relaxing its atoms further, towards 0.001 eV/Å, and then its cell if they moved, and any fall of over 0.5 meV per formula unit was kept. The reversed states and any minimum on a route weren't tested so. The cations are in one fixed quasi-random arrangement. Coordinations are Hoppe's effective ones, with their weighted bond lengths. The dopants' and vacancies' sites aren't searched again in the reversed state, so it can differ in energy. Uniform reversal is a climbing elastic band on which the rows of anions along c are held in step, as is the ions' net shift along a and b. The atoms are otherwise free. A barrier is its top over the starting state. That top wasn't tested for a second unstable direction, so a lower way may lie beside it. The polarisation is half the charge that a reversal moves along c, by Berry phases. Those phases, and the images' and the reversed state's energies, are at (¼, ¼, ¼). The steepest slope is the field along c at which the band's own path would run downhill throughout. Nothing is relaxed in a field, so it only estimates the intrinsic coercive field. Real films switch by nuclei and moving walls, at lower fields. The free path holds no atoms, and its barrier depends on the cell's size. It was searched with PET-MAD, on which its way between the saddles rests. The other methods have only the saddle that is highest in the main one.", "known_errors": ["The checks against measurements give mean differences, for r²SCAN+rVV10 unless another method is named. Our marks were set beforehand. A value's is in brackets, and changes between compositions or stresses have to be within 50% of their size, with 80% going the right way.", "The polarisation by the tetragonal route, against spontaneous ones inferred from Y-doped HfO2 films: 12% off on 3 values (mark 20%). This met our marks.", "That polarisation, against √3 times the remanent one of (111) HfO2 films with Ce, Y or Zr: 2.1 times as large on 5 values (mark 20%); the changes are 46% off; 2 of 2 go the right way. This missed our marks. A remanent value counts only the part of a film that is polar and switches.", "The steepest slope of a uniform reversal's energy against its polarisation, on the route where it's least, against the coercive fields along c of (111) HfO2 films with Ce, Y or Zr: 7.7 times as large on 5 values (mark 50%). This missed our marks. Films switch by nuclei and moving walls.", "Barriers have no measured values. Other dopants weren't checked, nor the effects of vacancies or strain.", "VASP's r²SCAN+rVV10 differs by 4% on 22 barriers (of 74 meV per formula unit on average).", "In undoped crystals, on 24 barriers (of 106 meV per formula unit on average), the differences from the RPA are 5% for r²SCAN+rVV10, 7% for r²SCAN, 5% for PBEsol, 9% for LDA and 12% for HSE06.", "The free path is searched twice, the second time harder, and the lower sound one is kept. ", "Our DFT code warns that the Berry phases' mesh is coarse, but 2×2×4 k-points changed 15 polarisations by 0.3% at most.", "Another quasi-random arrangement of the dopants changed 48 uniform barriers by 11% on average, and 37 meV per formula unit at most."], "doubts": ["Some of these results are doubtful; see the notes after them."], "starting_state": {"r²SCAN+rVV10": {"a_b_c_A": [5.28, 5.077, 5.075], "volume_per_cation_site_A3": 34.01, "by_element": {"Hf": {"coordination": 6.6, "bond_A": 2.14, "bader_charge_e": 2.71}, "Zr": {"coordination": 6.7, "bond_A": 2.155, "bader_charge_e": 2.68}, "O": {"coordination": 3.4, "bond_A": 2.143, "bader_charge_e": -1.35}, "S": {"coordination": 3.4, "bond_A": 2.479, "bader_charge_e": -1.15}}, "mean_anion_shifts_from_fluorite_A": {"tetragonal_along_a": 0.365, "polar_along_c": 0.327, "antipolar_along_c": 0.326}}, "gap_eV": {"r²SCAN+rVV10": 3.09, "HSE06": 3.95}}, "uniform_reversal": {"by the tetragonal structure": {"motion": "The threefold oxygens go back through their fluorite sites, and the same layers end polar.", "barrier_meV_per_formula_unit": {"r²SCAN+rVV10": 90.8, "r²SCAN": 76.3, "PBEsol": 84.6, "LDA": 93.2, "HSE06": 71.3}, "polarisation_uC_per_cm2": {"r²SCAN+rVV10": 60.0, "r²SCAN": 57.9, "PBEsol": 60.3, "LDA": 62.4}, "steepest_slope_as_a_field_there_and_back_MV_per_cm": {"r²SCAN+rVV10": [16.1, 17.1], "PBEsol": [15.5, 17.2], "LDA": [16.1, 16.9]}, "reversed_state's_energy_meV_per_formula_unit": {"r²SCAN+rVV10": 1.5, "r²SCAN": 1.3, "PBEsol": 1.1, "LDA": 1.3}, "no_field": "In r²SCAN the band takes another way, or is too irregular for one.", "r²SCAN+rVV10": {"tetragonal_minimum": "a distorted one, in which only 16% of the Hf and Zr that could have eight bonds keep them", "anions'_mean_travel_against_the_cations_A": 0.652, "effective_charge_of_an_anion_over_that_travel_e": -1.95, "images": {"charge_switched_uC_per_cm2": [0.0, 8.8, 18.2, 28.0, 38.2, 46.4, 51.9, 55.0, 59.3, 64.0, 72.4, 83.1, 93.5, 103.1, 111.8, 120.0], "energy_meV_per_formula_unit": [0.0, 14.7, 45.8, 73.1, 83.8, 77.5, 71.3, 77.1, 87.1, 90.8, 89.8, 86.6, 74.6, 45.4, 15.3, 1.5], "largest_force_left_eV_per_A": 0.07}}, "top": {"r²SCAN+rVV10": {"a_b_c_A": [5.322, 5.114, 5.127], "volume_per_cation_site_A3": 34.89, "by_element": {"Hf": {"coordination": 5.9, "bond_A": 2.116, "bader_charge_e": 2.71}, "Zr": {"coordination": 6.0, "bond_A": 2.128, "bader_charge_e": 2.68}, "O": {"coordination": 3.0, "bond_A": 2.122, "bader_charge_e": -1.35}, "S": {"coordination": 3.9, "bond_A": 2.498, "bader_charge_e": -1.16}}, "mean_anion_shifts_from_fluorite_A": {"tetragonal_along_a": 0.347, "polar_along_c": -0.022, "antipolar_along_c": -0.113}}, "gap_eV": {"r²SCAN+rVV10": 3.19, "HSE06": 4.07}}}, "with the layers changing roles": {"motion": "The spacer layers turn polar as the polar ones turn into spacers. Halfway is the Pbcn structure, or the tetragonal one where the antipolar shift vanishes.", "barrier_meV_per_formula_unit": {"r²SCAN+rVV10": 89.9, "r²SCAN": 69.3, "LDA": 97.6, "HSE06": 63.3}, "polarisation_uC_per_cm2": {"r²SCAN+rVV10": 55.2, "r²SCAN": 52.7, "PBEsol": 55.8, "LDA": 58.3}, "steepest_slope_as_a_field_there_and_back_MV_per_cm": {"r²SCAN": [12.6, 15.3], "LDA": [15.5, 11.6]}, "reversed_state's_energy_meV_per_formula_unit": {"r²SCAN+rVV10": 41.7, "r²SCAN": 35.9, "PBEsol": 36.8, "LDA": 42.2}, "no_field": "In r²SCAN+rVV10 and PBEsol the band takes another way, or is too irregular for one.", "antipolar_shift_near_halfway_A": {"r²SCAN+rVV10": 0.21, "r²SCAN": 0.33, "PBEsol": 0.2, "LDA": 0.07}, "r²SCAN+rVV10": {"anions'_mean_travel_against_the_cations_A": 0.599, "effective_charge_of_an_anion_over_that_travel_e": -1.96, "images": {"charge_switched_uC_per_cm2": [0.0, 6.7, 13.7, 21.1, 28.6, 36.2, 43.9, 50.7, 61.5, 69.9, 65.9, 67.2, 67.1, 70.7, 76.0, 81.8, 88.6, 96.2, 103.6, 110.4], "energy_meV_per_formula_unit": [0.0, 7.6, 26.8, 50.3, 71.2, 84.0, 89.4, 90.1, 89.5, 87.8, 84.1, 77.5, 74.5, 77.5, 80.2, 78.8, 71.2, 59.3, 48.2, 41.7], "largest_force_left_eV_per_A": 0.07}}, "top": {"r²SCAN+rVV10": {"a_b_c_A": [5.402, 5.097, 5.131], "volume_per_cation_site_A3": 35.32, "by_element": {"Hf": {"coordination": 5.8, "bond_A": 2.107, "bader_charge_e": 2.71}, "Zr": {"coordination": 6.0, "bond_A": 2.128, "bader_charge_e": 2.68}, "O": {"coordination": 3.0, "bond_A": 2.116, "bader_charge_e": -1.35}, "S": {"coordination": 3.8, "bond_A": 2.498, "bader_charge_e": -1.15}}, "mean_anion_shifts_from_fluorite_A": {"tetragonal_along_a": 0.39, "polar_along_c": 0.056, "antipolar_along_c": 0.209}}, "gap_eV": {"r²SCAN+rVV10": 2.99, "HSE06": 3.85}}}, "across the cation planes": {"motion": "The threefold oxygens go on through a plane of cations, by the Pbcm structure. That moves charge the opposite way to the other two routes.", "barrier_meV_per_formula_unit": {"r²SCAN+rVV10": 103.5, "r²SCAN": 112.5, "PBEsol": 107.1, "LDA": 105.7, "HSE06": 127.0}, "polarisation_uC_per_cm2": {"r²SCAN+rVV10": 59.5, "r²SCAN": 61.0, "PBEsol": 59.5, "LDA": 59.3}, "steepest_slope_as_a_field_there_and_back_MV_per_cm": {"r²SCAN+rVV10": [12.2, 12.1], "r²SCAN": [13.0, 12.8], "PBEsol": [12.9, 12.8], "LDA": [13.2, 13.0]}, "reversed_state's_energy_meV_per_formula_unit": {"r²SCAN+rVV10": 1.4, "r²SCAN": 1.3, "PBEsol": 1.1, "LDA": 1.4}, "r²SCAN+rVV10": {"anions'_mean_travel_against_the_cations_A": 0.615, "effective_charge_of_an_anion_over_that_travel_e": -2.05, "images": {"charge_switched_uC_per_cm2": [0.0, 7.8, 17.7, 30.3, 44.4, 59.5, 74.4, 88.4, 100.9, 111.0, 118.9], "energy_meV_per_formula_unit": [0.0, 7.5, 29.4, 61.8, 91.3, 103.4, 91.8, 63.2, 31.3, 9.1, 1.4], "largest_force_left_eV_per_A": 0.04}}, "top": {"r²SCAN+rVV10": {"a_b_c_A": [5.314, 5.028, 5.01], "volume_per_cation_site_A3": 33.46, "by_element": {"Hf": {"coordination": 6.0, "bond_A": 2.117, "bader_charge_e": 2.7}, "Zr": {"coordination": 6.1, "bond_A": 2.139, "bader_charge_e": 2.67}, "O": {"coordination": 3.1, "bond_A": 2.115, "bader_charge_e": -1.35}, "S": {"coordination": 3.8, "bond_A": 2.555, "bader_charge_e": -1.18}}, "mean_anion_shifts_from_fluorite_A": {"tetragonal_along_a": 0.371, "polar_along_c": 0.627, "antipolar_along_c": 0.627}}, "gap_eV": {"r²SCAN+rVV10": 3.12, "HSE06": 3.97}}}}, "easiest_uniform_route": {"r²SCAN+rVV10": "with the layers changing roles or by the tetragonal structure (within 2 meV)", "r²SCAN": "with the layers changing roles", "LDA": "by the tetragonal structure", "HSE06": "with the layers changing roles"}, "lowest_free_path_found": {"search": "PET-MAD relaxed 14 paths, towards 3 reversed states. The one that was kept, by its r²SCAN+rVV10 top, began as the route across the cation planes, taken by single rows of oxygen. It has 6 high summits in PET-MAD, of which r²SCAN+rVV10 refined 1.", "barrier_meV_per_formula_unit": {"r²SCAN+rVV10": 38.0, "r²SCAN": 37.6, "PBEsol": 33.5, "LDA": 36.8, "HSE06": 40.0}, "PET-MAD": {"deepest_well_on_the_way_under_both_polar_states_meV_per_formula_unit": 26}, "r²SCAN+rVV10": {"barrier_eV_per_cell": 1.22, "barrier_over_the_lowest_uniform_one": 0.42, "rows_of_oxygen_at_the_top": {"under a fifth of the way": 0, "on their way": 5, "over four fifths of the way": 3}}, "top": {"r²SCAN+rVV10": {"a_b_c_A": [5.283, 5.054, 5.102], "volume_per_cation_site_A3": 34.05, "by_element": {"Hf": {"coordination": 6.5, "bond_A": 2.133, "bader_charge_e": 2.7}, "Zr": {"coordination": 6.5, "bond_A": 2.148, "bader_charge_e": 2.67}, "O": {"coordination": 3.3, "bond_A": 2.134, "bader_charge_e": -1.35}, "S": {"coordination": 3.8, "bond_A": 2.538, "bader_charge_e": -1.16}}, "mean_anion_shifts_from_fluorite_A": {"tetragonal_along_a": 0.329, "polar_along_c": 0.752, "antipolar_along_c": 0.751}}, "gap_eV": {"r²SCAN+rVV10": 3.21, "HSE06": 4.07}}}, "changes": {"from": "Hf0.5Zr0.5O2, stress-free", "the barrier to uniform reversal by the tetragonal structure, in meV per formula unit": {"r²SCAN+rVV10": 28.6, "r²SCAN": 15.2, "PBEsol": 25.4, "LDA": 36.3, "HSE06": 11.9, "methods_agree_on_the_sign": "yes"}, "the barrier to uniform reversal with the layers changing roles, in meV per formula unit": "Not compared, as the two cases' bands pass by different structures halfway.", "the barrier to uniform reversal across the cation planes, in meV per formula unit": {"r²SCAN+rVV10": -44.7, "r²SCAN": -49.3, "PBEsol": -45.3, "LDA": -42.6, "HSE06": -54.5, "methods_agree_on_the_sign": "yes"}, "the barrier on the lowest free path found, in meV per formula unit": {"r²SCAN+rVV10": -18.8, "r²SCAN": -23.8, "PBEsol": -22.8, "LDA": -19.1, "methods_agree_on_the_sign": "yes"}, "the polarisation that reverses by the tetragonal structure, in μC/cm²": {"r²SCAN+rVV10": 6.2, "r²SCAN": 5.9, "PBEsol": 5.8, "LDA": 5.7, "methods_agree_on_the_sign": "yes"}, "the polarisation that reverses across the cation planes, in μC/cm²": {"r²SCAN+rVV10": -7.8, "r²SCAN": -7.5, "PBEsol": -7.5, "LDA": -7.4, "methods_agree_on_the_sign": "yes"}}, "r²SCAN+rVV10_structure_at_the_top_with_the_layers_changing_roles": {"cell_A": [[10.804, 0.0, 0.0], [0.0, 10.194, 0.0], [0.0, 0.0, 10.261]], "fractional_positions": {"Hf": "0.0024 0.0071 0.0093; 0.0464 0.0315 0.5403; 0.9879 0.2599 0.7765; 0.0261 0.4934 0.5237; 0.9817 0.7398 0.2570; 0.2855 0.2501 0.5121; 0.3068 0.7242 0.5334; 0.4822 0.2397 0.2567; 0.4881 0.2556 0.7750; 0.5056 0.5073 0.0178; 0.5281 0.4896 0.5160; 0.4806 0.7434 0.2631; 0.7324 0.9954 0.7679; 0.7573 0.2399 0.0175; 0.7684 0.2586 0.5234; 0.7597 0.7433 0.0112", "Zr": "0.9732 0.2469 0.2640; 0.0060 0.5104 0.0108; 0.9816 0.7509 0.7622; 0.2292 0.0139 0.2471; 0.2453 0.9955 0.7808; 0.2506 0.2502 0.0141; 0.2242 0.5034 0.2643; 0.2453 0.4959 0.7725; 0.2531 0.7458 0.0170; 0.5075 0.0066 0.0183; 0.5159 0.0023 0.5111; 0.4949 0.7586 0.7840; 0.7289 0.0041 0.2701; 0.7307 0.5114 0.2604; 0.7382 0.4891 0.7761; 0.7503 0.7440 0.5165", "O": "0.1352 0.1363 0.1239; 0.1025 0.1374 0.3789; 0.1915 0.1226 0.6299; 0.0999 0.1334 0.8774; 0.0740 0.3921 0.1615; 0.1870 0.3912 0.4248; 0.1015 0.3776 0.6714; 0.1551 0.3908 0.9153; 0.1379 0.6370 0.1324; 0.0755 0.5968 0.3638; 0.1787 0.6136 0.6268; 0.1033 0.6358 0.8820; 0.0689 0.8966 0.1608; 0.0837 0.9045 0.6926; 0.1669 0.9011 0.9336; 0.3851 0.1153 0.1283; 0.3498 0.1130 0.3780; 0.4310 0.1353 0.6297; 0.3509 0.1345 0.8799; 0.3229 0.3519 0.1712; 0.4379 0.3454 0.4190; 0.3551 0.3729 0.6610; 0.4027 0.3762 0.9127; 0.3902 0.6183 0.1291; 0.3540 0.6057 0.3802; 0.4399 0.6242 0.6370; 0.3514 0.6307 0.8805; 0.3259 0.8551 0.1727; 0.4283 0.8457 0.4259; 0.3436 0.8600 0.6769; 0.4051 0.8736 0.9192; 0.6357 0.1399 0.1321; 0.5908 0.1257 0.3765; 0.6812 0.1080 0.6189; 0.6001 0.1227 0.8784; 0.5699 0.3974 0.1694; 0.6809 0.3985 0.4181; 0.6063 0.3628 0.6582; 0.6510 0.3748 0.9157; 0.6380 0.6379 0.1298; 0.5941 0.6271 0.3827; 0.6760 0.6005 0.6274; 0.6034 0.6205 0.8823; 0.5699 0.8976 0.1708; 0.6561 0.8848 0.4133; 0.5893 0.8802 0.6635; 0.6512 0.8763 0.9131; 0.8886 0.1159 0.1316; 0.8264 0.1559 0.3684; 0.9236 0.1418 0.6325; 0.8493 0.1167 0.8839; 0.8212 0.3588 0.1643; 0.9292 0.3637 0.4207; 0.8541 0.3767 0.6655; 0.9030 0.3644 0.9186; 0.8890 0.6150 0.1277; 0.8346 0.6398 0.3692; 0.9274 0.6350 0.6147; 0.8541 0.6166 0.8788; 0.8166 0.8532 0.1607; 0.8262 0.8497 0.6817; 0.9113 0.8573 0.9223", "S": "0.1608 0.8536 0.4137; 0.9019 0.9053 0.4109"}}, "notes_on_the_results": {"doubts": ["In PBEsol the band with the layers changing roles settled on another way than in r²SCAN+rVV10, so its top (86.6 meV per formula unit) isn't counted as this route's barrier."]}, "run_times": ["tighter r²SCAN+rVV10 relaxations of the phases in our DFT code, 5 runs (96 atoms): 62 to 176 s each on 8 vCPUs (AMD EPYC, Intel Xeon).", "one route's r²SCAN+rVV10 relaxations and elastic bands in our DFT code, with starts and steps from PET-MAD, 4 runs (96 atoms): 921 to 3,164 s each on 8 vCPUs (AMD EPYC, Intel Xeon).", "a search for paths with PET-MAD, and its r²SCAN+rVV10 saddles in our DFT code, 2 runs (96 atoms): 1,306 to 1,572 s each on 16 vCPUs (AMD EPYC, Intel Xeon).", "r²SCAN+rVV10 single points in our DFT code, with a search for lower electronic states and Bader charges (96 atoms): 5,124 s on 8 vCPUs (Intel Xeon).", "the phases, bands and saddle relaxed again in r²SCAN, in our DFT code, with steps from PET-MAD (96 atoms): 3,099 s on 8 vCPUs (Intel Xeon).", "tighter r²SCAN relaxations of the phases in our DFT code (96 atoms): 330 s on 8 vCPUs (Intel Xeon).", "r²SCAN single points in our DFT code, with a search for lower electronic states (96 atoms): 1,180 s on 8 vCPUs (Intel Xeon).", "the phases, bands and saddle relaxed again in PBEsol, in our DFT code, with steps from PET-MAD (96 atoms): 2,982 s on 8 vCPUs (Intel Xeon).", "tighter PBEsol relaxations of the phases in our DFT code (96 atoms): 194 s on 8 vCPUs (AMD EPYC).", "PBEsol single points in our DFT code, with a search for lower electronic states (96 atoms): 318 s on 8 vCPUs (Intel Xeon).", "the phases, bands and saddle relaxed again in LDA, in our DFT code, with steps from PET-MAD (96 atoms): 5,098 s on 8 vCPUs (Intel Xeon).", "tighter LDA relaxations of the phases in our DFT code (96 atoms): 164 s on 8 vCPUs (AMD EPYC).", "LDA single points in our DFT code, with a search for lower electronic states (96 atoms): 329 s on 8 vCPUs (Intel Xeon).", "HSE06 single points in our DFT code, with a search for lower electronic states (96 atoms): 3,151 s on 16 vCPUs (Intel Xeon).", "r²SCAN+rVV10 single points in our DFT code, with a search for lower electronic states and Berry phases (96 atoms): 4,434 s on 8 vCPUs (Intel Xeon).", "r²SCAN single points in our DFT code, with a search for lower electronic states and Berry phases (96 atoms): 2,341 s on 8 vCPUs (AMD EPYC).", "PBEsol single points in our DFT code, with a search for lower electronic states and Berry phases (96 atoms): 1,176 s on 8 vCPUs (Intel Xeon).", "LDA single points in our DFT code, with a search for lower electronic states and Berry phases (96 atoms): 629 s on 8 vCPUs (AMD EPYC)."]}